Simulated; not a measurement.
{"formula": "ZnMnTeSe", "space_group": "R3m", "property": "Bader charges", "method": {"name": "r²SCAN+rVV10, with Bader's analysis of the density", "program": "our DFT code", "known_error": "In our tests on over 100 crystals, our DFT code's and VASP's mean charges of an element differed by 0.01 e in the median, and by about 0.3 e at most, in perchlorates, where our DFT code's match a calculation with all the electrons."}, "notes": ["A Bader charge is not an oxidation state: in a salt it's usually smaller, and in an alloy it also counts how the atoms share the space.", "Our own script averages the atoms' charges, and gives any maximum of the density on a bond between two like atoms of a non-metal or metalloid to those atoms.", "The values leave out spin–orbit coupling.", "The remaining notes are on the crystal's structure and ground state.", "Without a U, the gap in r²SCAN+rVV10 of a compound with moments on an open d shell can be several times too narrow.", "With spin–orbit coupling a gap in r²SCAN+rVV10 is usually too narrow, so it needn't be nearer the real one than the gap without.", "r²SCAN+rVV10 can choose the wrong magnetic order, or give one to a crystal that really has none."], "caution": "The crystal's structure or ground state is in some doubt; see the notes after the results.", "structure": {"cell": {"a": 4.222, "c": 20.557}, "sites": [["Zn", "3a", 0, 0, 0], ["Mn", "3a", 0, 0, 0.4881], ["Te", "3a", 0, 0, 0.6211], ["Se", "3a", 0, 0, 0.1193]], "relaxed_in": "r²SCAN+rVV10", "starting_structure": "a calculated one from the Alexandria database"}, "values": {"mean_charges_e": {"Zn": 0.64, "Mn": 1.1, "Te": -0.69, "Se": -1.05}, "mean_basin_volumes_Å3": {"Zn": 15.9, "Mn": 16.0, "Te": 39.6, "Se": 34.3}}, "ground_state": {"method": "r²SCAN+rVV10", "program": "our DFT code", "energy_above_hull_meV_per_atom": 37, "magnetic_order": "antiferromagnetic"}, "notes_on_the_results": {"notes": ["The remaining notes are on the crystal's structure and ground state.", "A non-collinear magnetic order, of which none was calculated, is likely to be lower.", "In its magnetic order, a distortion strains the crystal by up to 0.3%, which is averaged out in the structure that is given."]}, "run_times": {"this_property": ["Our DFT code, r²SCAN+rVV10 single point with Bader charges (8 atoms, 200 k-points, spin-polarised): 29 s on 16 vCPUs (AMD EPYC)."]}}